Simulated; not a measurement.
{"formula": "MnCoSi", "space_group": "P-62m", "property": "Bader charges", "method": {"name": "r²SCAN, with Bader's analysis of the density", "program": "our DFT code", "known_error": "In our tests on over 100 crystals, our DFT code's and VASP's mean charges of an element differed by 0.01 e in the median, and by about 0.3 e at most, in perchlorates, where our DFT code's match a calculation with all the electrons."}, "notes": ["Sites are numbered by element in the order of the structure's list, and are given only where an element's atoms differ by 0.05 e or more.", "A Bader charge is not an oxidation state: in a salt it's usually smaller, and in an alloy it also counts how the atoms share the space.", "Our own script averages the atoms' charges, and gives any maximum of the density on a bond between two like atoms of a non-metal or metalloid to those atoms.", "Electrons between the atoms, as in an electride, count as an atom's unless the density has a maximum there.", "The remaining notes are on the crystal's structure and ground state.", "r²SCAN puts the magnetic metals Cr, Fe and Co too low in energy beside many of their compounds, so one that has been made can seem unstable, most of all where that element is among its competing phases.", "r²SCAN can give a metal moments that are too large, or that the real one lacks, and can choose the wrong order.", "r²SCAN's large moments on Mn made several metals' volumes over 5% too large in our tests."], "structure": {"cell": {"a": 6.189, "c": 3.255}, "sites": [["Mn", "3f", 0.4039, 0, 0], ["Co", "3g", 0.7458, 0, 0.5], ["Si", "1a", 0, 0, 0], ["Si", "2d", "1/3", "2/3", 0.5]], "relaxed_in": "r²SCAN", "starting_structure": "a calculated one from the Open Quantum Materials Database"}, "values": {"mean_charges_e": {"Mn": 0.67, "Co": -0.4, "Si": -0.27}, "charges_of_unlike_sites_e": {"Si1": 0.05, "Si2": -0.43}, "mean_basin_volumes_Å3": {"Mn": 10.6, "Co": 12.2, "Si": 13.3}}, "ground_state": {"method": "r²SCAN", "program": "our DFT code", "energy_above_hull_meV_per_atom": 24, "magnetic_order": "ferromagnetic"}, "notes_on_the_results": {"notes": ["The remaining notes are on the crystal's structure and ground state.", "The crystal lies 24 meV per atom above another structure of this formula, a measured one (COD 1009071) in space group Pnma."]}, "run_times": {"this_property": ["Our DFT code, r²SCAN single point with Bader charges (9 atoms, 960 k-points, spin-polarised): 2.1 min on 4 vCPUs (AMD EPYC)."]}}